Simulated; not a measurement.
{"formula": "YInGa2I6", "space_group": "R3", "property": "electric field gradients and quadrupole couplings", "method": {"name": "r²SCAN+rVV10", "program": "dft", "known_error": "In our tests on 74 crystals, 83 quadrupole couplings of various elements lay typically 10% from the measured ones, and within 25% four times in five, though small ones can be far off."}, "notes": ["The gradients are for atoms at rest. Vzz is the tensor's principal value of largest size. A coupling is the size of eQVzz/h, for the isotope's tabulated quadrupole moment Q (Stone, IAEA, INDC(NDS)-0833, 2021). A site's number counts its element's sites in the structure's order.", "Spin–orbit coupling is left out, which can move the gradients at and beside In and I. In our tests it moved some heavy elements' by next to nothing, and Bi's in Bi₂Se₃ by over half.", "The remaining notes are on the crystal's structure and ground state.", "The gap of a halide in r²SCAN+rVV10 is typically 25 to 35% too narrow, by our tests."], "structure": {"cell": {"a": 7.993, "c": 22.159}, "sites": [["Y", "3a", 0, 0, 0], ["In", "3a", 0, 0, 0.4926], ["Ga", "3a", 0, 0, 0.1835], ["Ga", "3a", 0, 0, 0.6727], ["I", "9b", 0.0207, 0.3518, 0.5917], ["I", "9b", 0.043, 0.6915, 0.7507]], "relaxed_in": "r²SCAN+rVV10", "starting_structure": "a calculated one from the Alexandria database"}, "values": {"sites": {"Y": {"Vzz_1e21_V_per_m2": -0.112, "asymmetry": 0.0}, "In": {"Vzz_1e21_V_per_m2": 0.45, "asymmetry": 0.0, "isotope": "115In", "quadrupole_coupling_size_MHz": 8.45, "highest_NQR_line_MHz": 1.41}, "Ga1": {"Vzz_1e21_V_per_m2": -0.23, "asymmetry": 0.0, "isotope": "69Ga", "quadrupole_coupling_size_MHz": 0.958, "highest_NQR_line_MHz": 0.479}, "Ga2": {"Vzz_1e21_V_per_m2": 0.159, "asymmetry": 0.0, "isotope": "69Ga", "quadrupole_coupling_size_MHz": 0.657, "highest_NQR_line_MHz": 0.329}, "I1": {"Vzz_1e21_V_per_m2": -15.9, "asymmetry": 0.7, "Vzz_axis": "at 85° to its shortest bond (to Y)", "isotope": "127I", "quadrupole_coupling_size_MHz": 264, "highest_NQR_line_MHz": 73.5}, "I2": {"Vzz_1e21_V_per_m2": -16.0, "asymmetry": 0.13, "Vzz_axis": "at 75° to its shortest bond (to Y)", "isotope": "127I", "quadrupole_coupling_size_MHz": 266, "highest_NQR_line_MHz": 79.5}}}, "ground_state": {"method": "r²SCAN+rVV10", "program": "dft", "energy_above_hull_meV_per_atom": 102, "magnetic_order": "none"}, "notes_on_the_results": {"notes": ["By Löwdin's projections, I1's p orbital along the axis of Vzz holds 1.84 electrons, and the two across it 1.70 each on average; I2's p orbital along the axis of Vzz holds 1.83 electrons, and the two across it 1.70 each on average. These counts move charge from anions to cations, so they compare only between sites with like neighbours, and to about 0.03 electron. In our tests an imbalance of under 0.2 electron followed the gradient poorly."]}, "run_times": {"this_property": ["r²SCAN+rVV10 single point with electric field gradients (10 atoms, 100 k-points): 39 s on 4 vCPUs (Intel Xeon).", "r²SCAN+rVV10 single point (10 atoms, 100 k-points): 57 s on 4 vCPUs (Intel Xeon).", "Together these used 6.4 vCPU-minutes."]}}